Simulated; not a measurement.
{"series": "ZrO2 with 4 Ti on cation sites, in a cell of 32 formula units, as a (111) film", "what_changes": "the strain", "about": "These values are gathered from the members' own records, and the series may have further members that aren't given here. A pair of members is compared in the methods that have both. The methods disagree on it if two put it in opposite orders, each by more than any stated margin, and it's otherwise too close to tell if one is within that margin. Signs are counted likewise. A percentage is null where the mean size is within the margin. Agreement between methods doesn't show that they're right.", "quantities": [{"quantity": "the monoclinic (P2₁/c) phase's energy over that of the polar phase in the film's named orientation, in meV per formula unit"}, {"quantity": "the tetragonal (P4₂/nmc) phase's energy over that of the polar phase in the film's named orientation, in meV per formula unit"}, {"quantity": "the best-oriented polar phase's energy over that of the polar phase in the film's named orientation, in meV per formula unit"}, {"quantity": "the polar phase's gap, in eV", "methods_and_checks": ["DFT, from structures that the learned potential PET-MAD proposed. Each semilocal functional has its own relaxations, and any other method is a single point on those of r²SCAN+rVV10. A film is a bulk cell, strained from its own composition's stress-free polar phase. The gap counts a defect's level. The nearest checks against measurements follow. The HSE06 gap, against a film of Hf0.5Zr0.5O2: 6% too high on 1 value (mark 10%). This met our marks."], "agreement": {"margin": 0.03, "all methods": {"on_each_pair's_order": {"agree": 0, "disagree": 2, "too_close_to_tell": 1}}}}, {"quantity": "the barrier to uniform reversal by the tetragonal structure, in meV per formula unit"}, {"quantity": "the barrier to uniform reversal across the cation planes, in meV per formula unit"}, {"quantity": "the barrier on the lowest free path found, in meV per formula unit"}, {"quantity": "the polarisation that reverses by the tetragonal structure, in μC/cm²", "methods_and_checks": ["DFT, from structures that the learned potential PET-MAD proposed. Each semilocal functional has its own relaxations, and any other method is a single point on those of r²SCAN+rVV10. A film is a bulk cell, strained from its own composition's stress-free polar phase. The nearest checks against measurements follow, for r²SCAN+rVV10. The polarisation by the tetragonal route, against spontaneous ones inferred from Y-doped HfO2 films: 12% off on 3 values (mark 20%). This met our marks. That polarisation, against √3 times the remanent one of (111) HfO2 films with Ce, Y or Zr: 2.1 times as large on 5 values (mark 20%); the changes are 46% off; 2 of 2 go the right way. This missed our marks. A remanent value counts only the part of a film that is polar and switches."]}, {"quantity": "the polarisation that reverses across the cation planes, in μC/cm²", "methods_and_checks": ["DFT, from structures that the learned potential PET-MAD proposed. Each semilocal functional has its own relaxations, and any other method is a single point on those of r²SCAN+rVV10. A film is a bulk cell, strained from its own composition's stress-free polar phase. The nearest checks against measurements follow, for r²SCAN+rVV10. The polarisation by the tetragonal route, against spontaneous ones inferred from Y-doped HfO2 films: 12% off on 3 values (mark 20%). This met our marks. That polarisation, against √3 times the remanent one of (111) HfO2 films with Ce, Y or Zr: 2.1 times as large on 5 values (mark 20%); the changes are 46% off; 2 of 2 go the right way. This missed our marks. A remanent value counts only the part of a film that is polar and switches."]}]}